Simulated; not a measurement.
{"formula": "Cu2TiSe3", "space_group": "C2/m", "property": "point defect", "of": {"defect": "Cu on Ti's site"}, "method": {"name": "DD-RSH-CAM supercell at one k-point, with the atoms held where r²SCAN left them after a search in PBEsol, and corrected for its size", "program": "VASP 6.6.1, with our DFT code for the band gap and the permittivities, our DFT code for the step to the valence-band top, and pydefect 0.10.1 for the correction", "known_error": "This sort of defect wasn't checked systematically, but donors' levels deeper than 0.1 eV were 0.4 eV from measured ones on average, and anion vacancies' 0.2 eV. Any check of this hybrid's levels against measurement, here or in the notes, used r²SCAN's step from the supercell's highest filled level to the valence-band top. None was repeated with the hybrid's own step, which is used here. That step is calculated in our DFT code, and is taken to be the same in VASP."}, "notes": ["Charges from −1 to −3 were calculated, in a supercell of 48 atoms whose images lie 10.1 Å apart. There, at one mean-value k-point, away from Γ, VASP relaxed eight defect structures with PBEsol, and then, with r²SCAN, the best at each charge that the defect held. A relaxation stops, often at its first step in the second functional, once it is predicted to gain under 4 meV more in the first or 8 meV in the second, and that gain is counted. One that runs out of steps may have up to 50 meV left. The size correction (after Kumagai and Oba) uses a static permittivity of 12 to 31 by axis, from our DFT code's perturbation theory with r²SCAN. That functional gives this crystal a direct gap of only 0.47 eV, so the permittivity is a rough one, from a coarse k-mesh that avoids the points of high symmetry.", "Each charge's spin was chosen at a k-point that splits degenerate levels, and in PBEsol unless another came close there, so a higher one may be the true one. Only the nearest neighbours are listed, so longer bonds may be left out.", "The remaining notes are on the crystal's structure and ground state.", "r²SCAN puts Cu's and Ag's filled d levels too high, so such a compound's gap is typically 0.6 to 1.1 eV too narrow, and can close."], "caution": "Some of these results are doubtful; see the notes after them.", "structure": {"cell": {"a": 18.724, "b": 3.758, "c": 6.691, "beta": 95.09}, "sites": [["Cu", "4i", 0.0418, 0, 0.1635], ["Cu", "4i", 0.2898, 0, 0.5626], ["Ti", "4i", 0.3532, 0, 0.9427], ["Se", "4i", 0.0901, 0, 0.8431], ["Se", "4i", 0.2448, 0, 0.2107], ["Se", "4i", 0.4172, 0, 0.6409]], "relaxed_in": "r²SCAN", "starting_structure": "a calculated one, made by putting other elements into a structure from the Materials Project or the Crystallography Open Database and relaxing it with the learned potential PET-OMat"}, "values": {"host_band_gap_eV": 0.94, "stable_charges": [0, -1, -2], "further_charges_may_be_stable": true, "transition_levels": [{"charges": "0/-1", "above_valence_band_eV": null, "below_conduction_band_eV": null}, {"charges": "-1/-2", "above_valence_band_eV": 0.31, "below_conduction_band_eV": 0.63}]}, "ground_state": {"method": "r²SCAN", "program": "our DFT code", "energy_above_hull_meV_per_atom": 0, "magnetic_order": "none"}, "notes_on_the_results": {"notes": ["Those differ slightly, which adds to the error of any difference between the runs, and can by itself fail a check.", "VASP then ran DD-RSH-CAM on three of the defect's structures and on the perfect cell, with the atoms held. Those are the states that were stable in r²SCAN or might become so, with any other spin that lay lowest in PBEsol but that neither of the two could hold, and the hybrid hasn't tested any other charge. The valence-band top is the perfect cell's highest level, moved by DD-RSH-CAM's own step from its k-point to the true top, and the gap of 0.9 eV is DD-RSH-CAM's by our DFT code. The step from the perfect cell's highest filled level to the valence-band top is 0.23 eV, by two DD-RSH-CAM runs in our DFT code on r²SCAN's structures: the perfect supercell at its one k-point, and the crystal's own cell on a k-mesh. Having only one k-point shifts that level, usually downwards through the exact exchange, and counting the step from it cancels that error. DD-RSH-CAM's share of exact exchange falls from 100% at short range to 7% at long range, which is the inverse of the crystal's electronic permittivity, and is half way between at 0.4 Å. Where a band edge is made of d levels whose shell isn't full, DD-RSH-CAM's gap can be far too wide: by 1 to 3 eV in the monoxides from MnO to NiO (Liu et al., 2020, J. Phys.: Condens. Matter 32, 015502). In our tests it is 0.7 eV too wide in TiO₂, whose shell is empty, and in LiCoO₂, whose cobalt has no moment, it is 6.5 eV where HSE06 gives 4.2. In our tests DD-RSH-CAM gives Cu₂O its measured gap, but makes those of CuCl, CuBr and CuI 0.5 to 0.8 eV too wide.", "A charge of −3 isn't counted, since its last carriers may belong to the host, and stay near the defect only in so small a cell. But it may be a real state of the defect.", "As the Fermi level rises through the gap, the defect's charge seems to go from 0 to −1, then −2, then −3. (0/−1) isn't settled: at a charge of 0, not every starting structure settled in the search for a distortion that traps its hole. (−1/−2) lies 0.31 eV above the valence-band top and 0.63 eV below the conduction-band bottom. (−2/−3) isn't settled, and came out 0.86 eV above the valence-band top and 0.08 eV below the conduction-band bottom. It isn't known whether the defect can turn positive.", "Counting from the valence-band top, the study from r²SCAN's energies, in HSE06's gap of 0.8 eV, has (0/−1) not settled; (−1/−2) at 0.69 eV. That puts (−1/−2) 0.15 eV below HSE06's conduction-band bottom.", "At a charge of −3, it has 3 Se at 2.39 to 2.48 Å and 3 Cu at 2.54 to 2.63 Å, where Ti had 6 Se at 2.44 to 2.83 Å and 3 Cu at 2.71 to 2.85 Å (of which 3 Se are now 3.19 to 3.40 Å away), and lies 0.6 Å off the site. At a charge of −2, with one unpaired electron, it has 3 Se at 2.40 to 2.47 Å and 3 Cu at 2.52 to 2.64 Å, where Ti had 6 Se at 2.44 to 2.83 Å and 3 Cu at 2.71 to 2.85 Å (of which 3 Se are now 3.18 to 3.43 Å away), and lies 0.7 Å off the site. At a charge of −1, it has 3 Se at 2.39 to 2.50 Å and 3 Cu at 2.51 to 2.64 Å, where Ti had 6 Se at 2.44 to 2.83 Å and 3 Cu at 2.71 to 2.85 Å (of which 3 Se are now 3.13 to 3.49 Å away), and lies 0.7 Å off the site.", "Where Cu has a partly filled d or f shell, its levels are less sure, since its structures and spins come from semilocal functionals, and a hybrid too can misplace such a shell. That near the conduction-band bottom, and at so high a charge, (−2/−3) may not lie in the gap at all, given the error of the correction for the cell's size."]}, "run_times": {"this_property": ["Our DFT code, r²SCAN DFPT permittivity and Born charges with their ground state (12 atoms, 160 k-points, 270-point k-mesh for the density and further k-points of its own for the field's response): 9 s on one H100 GPU.", "Our DFT code, RPA@r²SCAN dielectric matrix at one q-point with its ground state (12 atoms, 4 k-points, 978 empty bands, 150 eV screening cutoff): 19 s on 16 vCPUs (AMD EPYC).", "Our DFT code, DD-RSH-CAM single point, 2 runs (12 atoms, 80 k-points): 3.5 to 3.9 min each on 16 vCPUs (AMD EPYC).", "Our DFT code, DD-RSH-CAM's screened stand-in single point with band energies (12 atoms, 80 k-points, bands at 4 k-points): 4.4 min on 16 vCPUs (AMD EPYC).", "Our DFT code, r²SCAN single point (12 atoms, 36 k-points): 9 s on 4 vCPUs (Intel Xeon).", "Our DFT code, HSE06 single point with band energies (12 atoms, 80 k-points, bands at 4 k-points): 4.3 min on 16 vCPUs (AMD EPYC).", "Our DFT code, HSE06 single point (12 atoms, 80 k-points): 3.1 min on 16 vCPUs (AMD EPYC).", "Our DFT code, r²SCAN single point with band energies (12 atoms, 135 k-points, bands at 4 k-points): 23 s on 4 vCPUs (Intel Xeon).", "Our DFT code, r²SCAN DFPT permittivity and Born charges with their ground state (12 atoms, 36 k-points): 3.6 min on 16 vCPUs (AMD EPYC).", "Our DFT code, r²SCAN DFPT Γ-point phonons with their ground state (12 atoms, 36 k-points): 16 min on 16 vCPUs (AMD EPYC).", "pydefect, finite-size charge corrections, 14 runs: 2 to 3 s each on 4 vCPUs (AMD EPYC), summing to 39 s.", "Our DFT code, DD-RSH-CAM single point of the perfect supercell for the step to the valence-band top (48 atoms, 1 k-point): 42 s on 16 vCPUs (Intel Xeon).", "Our DFT code, DD-RSH-CAM single point with band edges for the step to the valence-band top (12 atoms, 84 k-points): 66 s on 16 vCPUs (Intel Xeon).", "Its runs, timed or not, include those on the perfect crystal, and the semilocal search for the defect's structures."]}}